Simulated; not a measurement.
{"formula": "Cs3Sb2Cl9", "space_group": "P-3m1", "property": "relaxed structure and ground state", "method": {"name": "optB86b-vdW", "program": "VASP 6.6.1", "in_general": "The crystal is relaxed with density functional theory in VASP, a plane-wave PAW code, using optB86b-vdW, a nonlocal van der Waals functional, with spin. DFT starts from a learned potential's guess (PET-MAD or PET-OMat) where that lies near the starting structure, and from the starting structure too where the guess goes far. A few collinear magnetic orders are tried wherever a moment survives, and the relaxation keeps the starting symmetry unless such an order lowers it. All this is at 0 K, for perfectly ordered crystals, without zero-point energy, spin–orbit coupling or a Hubbard U. VASP gives the energies, forces and stresses, and our own optimiser moves the atoms and the cell, with the stress corrected for the finite cutoff."}, "values": {"volume_Å3_per_atom": 32.23, "density_g_per_cm3": 3.54, "formation_energy_eV_per_atom": -1.646, "band_gap_eV": 2.28, "least_direct_gap_eV": 2.31, "magnetic_order": "none"}, "structure": {"cell": {"a": 7.502, "c": 9.257}, "sites": [["Cs", "1a", 0, 0, 0], ["Cs", "2d", "1/3", "2/3", 0.3319], ["Sb", "2d", "1/3", "2/3", 0.8094], ["Cl", "3e", 0.5, 0, 0], ["Cl", "6i", 0.17, 0.83, 0.6612]], "relaxed_in": "optB86b-vdW", "starting_structure": "a measured one from the Crystallography Open Database", "before_relaxation": {"space_group": "P321", "cell": {"a": 7.633, "c": 9.345}, "sites": [["Cs", "1a", 0, 0, 0], ["Cs", "2d", "1/3", "2/3", 0.3241], ["Sb", "2d", "1/3", "2/3", 0.8139], ["Cl", "3e", 0.4706, 0, 0], ["Cl", "6g", 0.1517, 0.7947, 0.6781]]}}, "measured": ["The calculation began from the structure of COD 8104220 (Zeitschrift für Kristallographie 134, 142, 1971)."], "notes_on_the_results": {"notes": ["Relaxed Cs₃Sb₂Cl₉: space group P-3m1, 14 atoms in the primitive cell, 32.23 Å³ per atom, 3.54 g/cm³", "The crystal began in space group P321 with 14 atoms in the primitive cell, and ended within 0.03 Å of this higher symmetry.", "Neighbours: Cs1 has 12 Cl (6 at 3.75 and 6 at 3.84 Å) [CsCl₁₂ cuboctahedron]. Cs2 has 12 Cl (3 at 3.71, 6 at 3.75 and 3 at 3.76 Å) [CsCl₁₂ cuboctahedron]. Sb has 6 Cl (3 at 2.53 and 3 at 2.79 Å). Cl1 has 2 Sb at 2.79 Å (180° apart) and 4 Cs (2 at 3.75 and 2 at 3.76 Å). Cl2 has 1 Sb at 2.53 Å and 4 Cs (1 at 3.71, 2 at 3.75 and 1 at 3.84 Å).", "DFT ends in this structure both from the starting structure and from a learned potential's guess.", "Formation energy: −1.646 eV per atom, from bcc Cs (space group Im-3m), rhombohedral Sb (space group R-3m) and Cl₂ molecules.", "Magnetism: no moments survive from a start with parallel spins.", "Band gap (optB86b-vdW): 2.28 eV, indirect, from Γ to a point near k = (0, 0.17, 0.42). The least direct gap is 2.31 eV, at Γ. Here k is in the reciprocal axes of the conventional cell."]}, "run_times": {"this_calculation": ["VASP, optB86b-vdW single point, 2 runs (14 atoms, 18 k-points, spin-polarised, light settings): 73 s to 1.8 min each on 16 vCPUs.", "The learned potential PET-OMat, finite-difference Hessian to precondition DFT's relaxation, 3 runs (14 atoms): 11 to 13 s each on 4 vCPUs (AMD EPYC), summing to 36 s.", "VASP, optB86b-vdW relaxation, 3 runs (14 atoms): from 6.8 min (4×4×4 k-mesh, 3 steps) to 8.6 min (9 k-points, 8 steps) on 16 vCPUs, summing to 24 min.", "VASP, optB86b-vdW single point with band energies (14 atoms, 18 k-points, bands at 38 k-points): 3.8 min on 16 vCPUs (AMD EPYC).", "Together these used 8.2 vCPU-hours."]}}